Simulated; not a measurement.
{"formula": "Al2SnS4", "space_group": "Cccm", "property": "Seebeck coefficient against doping and temperature", "of": {"carriers": "holes"}, "method": {"name": "Boltzmann equation at a constant relaxation time, on HSE06's bands with spin–orbit coupling, as our own script fitted them to its levels and r²SCAN's", "program": "The DFT code and BoltzTraP2 26.3.1", "known_error": "In our only tests with gaps over 1 eV in r²SCAN, on three oxides and TiCoSb, whose gaps reach 2.2 eV, it fell short of all 14 measured coefficients, typically by a third. Our checks add no k-points between the lines that a note describes, so a value can occasionally be off by several times what they show, above all where many bands cross near an edge, as in a supercell."}, "notes": ["Each mass is that of one parabolic band with as many holes and the same conductivity or Seebeck coefficient.", "The values without an axis are for grains of all orientations side by side.", "While one sign of carrier conducts, the coefficient depends on how the relaxation time changes with energy, and not on its length. The second set of values has scattering in proportion to the density of states, which in doped crystals missed measurements by more, nearly always falling short, and sometimes had the wrong sign.", "Doping only moves the Fermi level in the static crystal's bands, which is crude at 10²¹ per cm³. Phonon drag and polarons are left out, and whether the crystal can be so doped or so heated isn't calculated.", "The remaining notes are on the crystal's structure and ground state.", "The gap in r²SCAN is typically 20 to 30% too narrow, by our tests."], "structure": {"cell": {"a": 5.939, "b": 10.338, "c": 10.358}, "sites": [["Al", "8l", 0.0013, 0.2622, 0], ["Sn", "4a", 0, 0, 0.25], ["S", "8k", 0.25, 0.25, 0.1651], ["S", "8l", 0.2312, 0.9141, 0]], "relaxed_in": "r²SCAN", "starting_structure": "a guess, made by putting other elements into another crystal's structure, and relaxing or resizing it with learned potentials"}, "values": {"net_doping_per_cm3": [1e+18, 1e+19, 1e+20, 1e+21], "seebeck_coefficient_microvolt_per_K": {"300 K": [405, 216, 90, 38], "600 K": [535, 342, 182, 70], "900 K": [621, 425, 244, 93]}, "seebeck_coefficient_with_scattering_by_density_of_states_microvolt_per_K": {"300 K": [349, 161, 20, 20], "600 K": [441, 246, 74, 29], "900 K": [510, 313, 131, 38]}, "seebeck_coefficient_by_axis_microvolt_per_K": {"a": {"300 K": [401, 212, 84, 38], "600 K": [528, 334, 176, 77], "900 K": [619, 423, 244, 108]}, "b": {"300 K": [399, 210, 79, 29], "600 K": [518, 324, 164, 57], "900 K": [600, 404, 223, 79]}, "c": {"300 K": [414, 225, 102, 43], "600 K": [555, 361, 200, 76], "900 K": [640, 444, 260, 98]}}, "conductivity_over_relaxation_time_1e18_per_ohm_m_s": {"300 K": [0.06, 0.58, 4.8, 31], "600 K": [0.049, 0.48, 4.3, 29], "900 K": [0.04, 0.39, 3.7, 27]}, "conductivity_over_relaxation_time_by_axis_1e18_per_ohm_m_s": {"a": {"300 K": [0.025, 0.24, 1.9, 11], "600 K": [0.02, 0.19, 1.6, 11], "900 K": [0.015, 0.15, 1.4, 10]}, "b": {"300 K": [0.085, 0.82, 6.2, 31], "600 K": [0.064, 0.63, 5.2, 29], "900 K": [0.048, 0.47, 4.2, 26]}, "c": {"300 K": [0.068, 0.68, 6.3, 51], "600 K": [0.063, 0.62, 5.9, 48], "900 K": [0.056, 0.56, 5.4, 44]}}, "fermi_level_below_the_valence_band_top_eV": {"300 K": [-0.06, 0.01, 0.13, 0.33], "600 K": [-0.18, -0.06, 0.09, 0.32], "900 K": [-0.34, -0.16, 0.03, 0.3]}, "conductivity_mass_in_electron_masses": {"300 K": [0.47, 0.48, 0.58, 0.91], "600 K": [0.58, 0.59, 0.66, 0.97], "900 K": [0.71, 0.72, 0.77, 1.1]}, "seebeck_mass_in_electron_masses": {"300 K": [0.5, 0.51, 0.68, 1.3], "600 K": [0.69, 0.71, 0.89, 1.2], "900 K": [0.9, 0.91, 1.0, 1.1]}, "highest_power_factor_over_relaxation_time_1e10_W_per_m_K2_s": {"300 K": 8.2, "600 K": 20, "900 K": 30}, "doping_at_that_power_factor_per_cm3": {"300 K": 4e+20, "600 K": 4e+20, "900 K": 4e+20}, "seebeck_coefficient_at_that_power_factor_microvolt_per_K": {"300 K": 74, "600 K": 117, "900 K": 148}, "with_a_coefficient_of_at_least_100_microvolt_per_K": {"highest_power_factor_over_relaxation_time_1e10_W_per_m_K2_s": {"300 K": 3.5}, "doping_at_that_power_factor_per_cm3": {"300 K": 7e+19}, "seebeck_coefficient_at_that_power_factor_microvolt_per_K": {"300 K": 100}}, "gap_of_these_bands_eV": 2.56}, "ground_state": {"method": "r²SCAN", "program": "dft", "energy_above_hull_meV_per_atom": 38, "magnetic_order": "none"}, "notes_on_the_results": {"notes": ["The bands are r²SCAN's, corrected by a fit to HSE06's own levels at 40 k-points. Near the edges the fit misses a point that is left out of it by about 4 meV, on average.", "The bands have a gap of 2.56 eV, against a gap of 2.18 eV in r²SCAN with spin–orbit coupling.", "Within 0.3 eV of their top, the valence bands have maxima at the zone-boundary point k = (0, 1, 0) (one valley) and at the zone-boundary point k = (0.5, 0.5, 0) (2 valleys, 0.20 eV lower). Here k is in the reciprocal axes of the conventional cell. Valleys with a barrier of under 15 meV between them count as one. Where two bands cross, the interpolation can make the crossing look like a valley.", "The sums count the calculated bands' states within 1.2 eV of the band edges, with BoltzTraP2's limit on the Fermi function's argument (fd._FD_XMAX) set to 60. For the second set, our script finds the mean squared velocity at each energy in bins of 0.005 meV, on up to eight randomly shifted k-meshes.", "BoltzTraP2 interpolated the bands from 404 k-points that symmetry leaves distinct, and misses further points near the edges by about 1 meV. The crystal's lattice planes lie up to 10.4 Å apart, so each k-point near a band edge was put on a line of 12 across the zone, at right angles to those planes. As a check, the sums were repeated with lines of half as many, and with a Fourier series that is smoother from one line to the next, each time with other random shifts. That changes the given tables of Seebeck coefficients and conductivities by 2% or less, with a coefficient's size taken as at least 86 μV/K and at most 500.", "The highest power factor is sought among the dopings of 10¹⁷ to 10²¹ per cm³ that give the coefficient the carriers' own sign, and leave the Fermi level within 0.5 eV of the gap. At 300 K its coefficient is under 100 μV/K in size, so the carriers' own conduction of heat would leave a poor thermoelectric."]}, "run_times": {"this_property": ["r²SCAN+SOC single point with band energies, 5 runs (14 atoms, 32 k-points): from 8 s (bands at 4 k-points) to 36 s (bands at 102 k-points) on 16 vCPUs (AMD EPYC), summing to 90 s.", "Gaussian-process model of a hybrid's correction to the bands, 3 runs: 1 to 2 s each on 4 vCPUs (AMD EPYC), summing to 4 s.", "HSE06+SOC single point with band energies, 2 runs (14 atoms, 18 k-points, light settings): 82 s (bands at 14 k-points) and 1.8 min (bands at 18 k-points) on 16 vCPUs (AMD EPYC).", "r²SCAN+SOC single point with band energies, 2 runs (14 atoms, 32 k-points): 1.8 min (bands at 133 k-points) and 1.9 min (bands at 132 k-points) on 16 vCPUs (Intel Xeon).", "BoltzTraP2, band interpolation and Boltzmann transport, 3 runs (14 atoms, 9 bands): from 23 s to 35 s (both of those: 404 irreducible k-points) on 4 vCPUs (AMD EPYC), summing to 84 s.", "BoltzTraP2, band interpolation and search for valleys (14 atoms, 9 bands, 145 irreducible k-points): 9 s on 4 vCPUs (AMD EPYC).", "Together these used 2.3 vCPU-hours."]}}